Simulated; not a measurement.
{"formula": "AgAuZn2", "space_group": "Fm-3m", "property": "surface energy and work function", "of": {"face": "(1 1 1)", "terminations": ["Ag, with Zn at 0.91 Å beneath it as cut", "Zn, with Au at 0.91 Å beneath it as cut"]}, "method": {"name": "r²SCAN on a slab", "program": "dft", "known_error": "In our r²SCAN tests, work functions were 0.2 eV too low on average and up to 0.7 (37 faces of 16 crystals), and five elements' mean surface energies within 21% of measurement; compounds' are untested."}, "notes": ["The surface stress is rough: in our test on one face of a metal, it went from 0.8 to 1.9 N/m with the mesh and the thickness.", "The cut breaks 23.4 Ag–Zn (2.72 Å), 17.5 Ag–Au (3.14 Å), 17.5 Zn–Zn (3.14 Å) and 11.7 Au–Zn (2.72 Å) bonds per nm², for the two new faces together.", "The slab's two sides differ, so its energy and stress are their means, and any pair of numbers is in the order of the terminations.", "The slab is bare and stoichiometric. A learned potential (PET-OMat) chose its cut and starting positions, from which r²SCAN relaxed it, with its middle held. A reconstruction may have been missed, and no other thickness was tried.", "The values leave out spin–orbit coupling."], "caution": "Some of these results are doubtful; see the notes after them.", "values": {"mean_surface_energy_J_per_m2": 1.07, "work_function_eV": [4.1, 4.26], "mean_tensile_surface_stress_averaged_over_directions_N_per_m": 1.4, "outer_atoms_move_out_from_slab_middle_A": [{"Ag": -0.2}, {"Zn": -0.21}]}, "structure": {"cell": {"a": 6.283}, "sites": [["Ag", "4a", 0, 0, 0], ["Au", "4b", 0.5, 0.5, 0.5], ["Zn", "8c", 0.25, 0.25, 0.25]], "relaxed_in": "r²SCAN", "starting_structure": "a measured one from the Crystallography Open Database", "slab": {"atoms": 16, "thickness_A": 14.5, "surface_cell": {"a": 4.44, "b": 4.44, "gamma": 120.0}}}, "ground_state": {"method": "r²SCAN", "program": "dft", "energy_above_hull_meV_per_atom": 0, "magnetic_order": "none"}, "notes_on_the_results": {"notes": ["Relaxing moves Zn atoms by up to 1.2 Å, so the values are of a face that has rearranged, and may no longer end as it was cut.", "Another cut of this face gives 1.04 J/m².", "The remaining notes are on the crystal's structure and ground state.", "Learned potentials relaxed some other structures of this formula and put them higher, and DFT didn't calculate them, so one may still be lower."]}, "run_times": {"this_property": ["The learned potential PET-OMat, first guess at the structure, which DFT may not use (4 atoms): 8 s on 4 vCPUs (AMD EPYC).", "The learned potential PET-OMat, screening and relaxations of candidate slabs, 3 runs (at most 112 atoms): from 43 s (1 face) to 4.1 min (8 faces) on 16 vCPUs (AMD EPYC), summing to 5.5 min.", "r²SCAN relaxation in a fixed cell, 4 runs (cell with vacuum): from 26 s (16 atoms, 81 k-points, 8 steps) to 67 s (32 atoms, 45 k-points, 9 steps) on 16 vCPUs (AMD EPYC), summing to 3.0 min.", "r²SCAN single point, 6 runs: from 14 s (16 atoms, 169 k-points, cell with vacuum) to 67 s (32 atoms, 104 k-points, cell with vacuum) on 16 vCPUs (AMD EPYC), summing to 4.0 min.", "r²SCAN single point, 2 runs (4 atoms): 38 s (3,042 k-points) and 52 s (3,510 k-points) on 4 vCPUs (AMD EPYC).", "Together these used 3.5 vCPU-hours.", "These runs were for 4 cuts of its faces together."]}}